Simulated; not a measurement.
{"formula": "AlN", "space_group": "F-43m", "property": "quasiparticle band gap", "method": {"name": "G₀W₀ from r²SCAN, without phonons or spin–orbit coupling", "program": "dft", "known_error": "In our tests on 44 semiconductors without heavy atoms, none an oxide, G₀W₀ from r²SCAN missed the measured band gap by 0.15 eV on average, and was more often too wide."}, "notes": ["Excitons absorb light below this gap: by some tens of meV in a covalent semiconductor, by up to several tenths of an eV in an oxide, and by 1 to 4 eV where molecular ions or separate groups, such as NO₂⁻ or VO₄³⁻, hold them.", "The DFT code gives the quasiparticle levels, and our own scripts extrapolate them in plane waves and k-points and interpolate them onto a denser mesh of k-points."], "caution": "The crystal's structure or ground state is in some doubt; see the notes after the results.", "values": {"band_gap_eV": 5.35, "gap_type": "indirect", "valence_top_at": "Γ", "conduction_bottom_at": "X", "least_direct_gap_eV": 6.3, "least_direct_gap_at": "Γ", "numerical_error_eV": 0.06, "quasiparticle_weight_at_valence_top": 0.8, "quasiparticle_weight_at_conduction_bottom": 0.84, "gap_between_the_same_states_in_r²SCAN_eV": 3.94, "gap_between_the_same_states_with_bare_exchange_eV": 11.7}, "measured": ["Measured: band gap 5.34 eV (zinc blende, indirect).", "Measured on AlN (F-43m): smallest direct gap 5.93 eV (film, spectroscopic ellipsometry)."], "structure": {"cell": {"a": 4.37}, "sites": [["Al", "4a", 0, 0, 0], ["N", "4c", 0.25, 0.25, 0.25]], "relaxed_in": "r²SCAN", "starting_structure": "a calculated one from the Materials Cloud three-dimensional crystals database, as copied in the data set Massive Atomic Diversity"}, "ground_state": {"method": "r²SCAN", "program": "dft", "energy_above_hull_meV_per_atom": 24, "band_gap_eV": 3.94, "magnetic_order": "none"}, "notes_on_the_results": {"notes": ["On 512 k-points, with the screening and the empty bands cut off at 100 eV, G₀W₀'s gap is an unconverged 4.80 eV. Extrapolating the mesh, from 128 and 512 points, changes that by 0.00 eV. Extrapolating the basis, by runs with harder PAW files and cutoffs of up to 600 eV on a coarser mesh, changes it by +0.54 eV. The numerical error is about ±0.06 eV, mostly from the basis.", "The remaining notes are on the crystal's structure and ground state.", "The crystal lies 24 meV per atom above another structure of this formula, a measured one (COD 9008860) in space group P6_3mc."]}, "run_times": {"this_property": ["G₀W₀@r²SCAN quasiparticle energies with their ground state, 6 runs (2 atoms): from 3 s (16 k-points, 51 bands, 100 eV screening cutoff) to 17 s (8×8×8 k-mesh, 51 bands, 100 eV screening cutoff) on 4 vCPUs, summing to 46 s.", "r²SCAN single point with band energies (2 atoms, 432 k-points, bands at 25 k-points): 3 s on 4 vCPUs (AMD EPYC 9R45).", "Together these used 3.3 vCPU-minutes."]}}